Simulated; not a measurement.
{"formula": "Ti3Ir3Al2", "space_group": "R3m", "property": "band gap and magnetic moments under pressure", "method": {"name": "r²SCAN, from cells of slightly less and more volume with the shape and atoms relaxed, at 0 K", "program": "dft", "known_error": "In our tests of r²SCAN on nine mostly stiff crystals without moments, the gap's dE/d ln V was on average 1.0 eV from the measured one and its dE/dP 7 meV per GPa, though a soft crystal's error per GPa can be many times that, and those tests say nothing of a magnet's slopes."}, "notes": ["The remaining notes are on the crystal's structure and ground state.", "r²SCAN can choose the wrong magnetic order, or give one to a crystal that really has none."], "caution": "Some of these results are doubtful; see the notes after them.", "values": {"gap_slope_with_pressure_meV_per_GPa": -5.2, "gap_slope_with_log_volume_eV": 1.08, "least_direct_gap_slope_with_log_volume_eV": 0.2, "log_moment_slope_with_log_volume": 0.46, "hydrostatic_bulk_modulus_GPa": 207}, "structure": {"cell": {"a": 4.342, "c": 21.417}, "sites": [["Ti", "3a", 0, 0, 0], ["Ti", "3a", 0, 0, 0.1258], ["Ti", "3a", 0, 0, 0.5021], ["Ir", "3a", 0, 0, 0.3756], ["Ir", "3a", 0, 0, 0.6262], ["Ir", "3a", 0, 0, 0.8762], ["Al", "3a", 0, 0, 0.2532], ["Al", "3a", 0, 0, 0.7477]], "relaxed_in": "r²SCAN", "starting_structure": "a calculated one from the Alexandria database"}, "ground_state": {"method": "r²SCAN", "program": "dft", "energy_above_hull_meV_per_atom": 19, "band_gap_eV": 0.09, "band_gap_with_spin_orbit_eV": 0.0, "magnetic_order": "antiferromagnetic"}, "notes_on_the_results": {"notes": ["With 1% less and more volume (steps of 0.01 in ln V), and the shape and atoms relaxed, in the same magnetic order, the pressure changes by +2.12 and −2.03 GPa, which is a bulk modulus of 207 GPa. Each 1% of volume changes a by 0.32% and c by 0.36%.", "The r²SCAN gap changes by −11 meV when squeezed and by +10 meV when stretched, so dE/d ln V is 1.08 eV and dE/dP is −5.2 meV per GPa.", "The least direct gap changes by −2 meV when squeezed and by +2 meV when stretched, so its dE/d ln V is 0.20 eV and its dE/dP is −1.0 meV per GPa.", "The integral of the spin density's size, which is 0.39 μB per atom, changes by −0.46% when squeezed and by +0.46% when stretched, so d ln m/d ln V is 0.46.", "A slope of under 1 eV in the volume is within the method's error, so even its sign is unsure.", "Spin–orbit coupling closes the gap in r²SCAN, so these values, which leave it out, may be far off.", "The remaining notes are on the crystal's structure and ground state.", "Calculated moments can open a gap as narrow as this crystal's in one that is really a metal, as r²SCAN's do in TaSe₂, though a real gap may also be wider."]}, "run_times": {"this_property": ["r²SCAN relaxation in a fixed cell, 5 runs (16 atoms, 432 k-points, spin-polarised): from 22 s (1 step) to 69 s (5 steps) on 16 vCPUs (AMD EPYC), summing to 3.4 min.", "r²SCAN single point with band energies, 3 runs (16 atoms, 432 k-points, spin-polarised): from 34 s (bands at 62 k-points) to 39 s (bands at 113 k-points) on 16 vCPUs (AMD EPYC), summing to 1.8 min.", "Together these used 83 vCPU-minutes."]}}